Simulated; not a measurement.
{"formula": "Ba2MgIn2As4", "space_group": "C2/m", "property": "electric field gradients and quadrupole couplings", "method": {"name": "r²SCAN+rVV10", "program": "dft", "known_error": "In our tests on 74 crystals, 83 quadrupole couplings of various elements lay typically 10% from the measured ones, and within 25% four times in five, though small ones can be far off."}, "notes": ["The gradients are for atoms at rest. Vzz is the tensor's principal value of largest size. A coupling is the size of eQVzz/h, for the isotope's tabulated quadrupole moment Q (Stone, IAEA, INDC(NDS)-0833, 2021). A site's number counts its element's sites in the structure's order.", "Spin–orbit coupling is left out, which can move the gradients at and beside In. In our tests it moved some heavy elements' by next to nothing, and Bi's in Bi₂Se₃ by over half."], "caution": "Some of these results are doubtful; see the notes after them.", "structure": {"cell": {"a": 16.433, "b": 4.176, "c": 7.582, "beta": 107.84}, "sites": [["Ba", "4i", 0.1195, 0, 0.5448], ["Mg", "2a", 0, 0, 0], ["In", "4i", 0.335, 0, 0.0027], ["As", "4i", 0.2204, 0, 0.2183], ["As", "4i", 0.4867, 0, 0.2379]], "relaxed_in": "r²SCAN+rVV10", "starting_structure": "a calculated one from the Alexandria database"}, "values": {"sites": {"Ba": {"Vzz_1e21_V_per_m2": -2.62, "asymmetry": 0.37, "isotope": "137Ba", "quadrupole_coupling_size_MHz": 14.9, "highest_NQR_line_MHz": 7.64}, "Mg": {"Vzz_1e21_V_per_m2": 2.9, "asymmetry": 0.07, "isotope": "25Mg", "quadrupole_coupling_size_MHz": 13.9, "highest_NQR_line_MHz": 4.18}, "In": {"Vzz_1e21_V_per_m2": 10.6, "asymmetry": 0.87, "isotope": "115In", "quadrupole_coupling_size_MHz": 197, "highest_NQR_line_MHz": 30.7}, "As1": {"Vzz_1e21_V_per_m2": 3.68, "asymmetry": 0.87, "Vzz_axis": "along b", "isotope": "75As", "quadrupole_coupling_size_MHz": 27.7, "highest_NQR_line_MHz": 15.5}, "As2": {"Vzz_1e21_V_per_m2": 16.2, "asymmetry": 0.3, "Vzz_axis": "towards a neighbouring In", "isotope": "75As", "quadrupole_coupling_size_MHz": 122, "highest_NQR_line_MHz": 62.0}}}, "ground_state": {"method": "r²SCAN+rVV10", "program": "dft", "energy_above_hull_meV_per_atom": 62, "magnetic_order": "none"}, "notes_on_the_results": {"notes": ["By Löwdin's projections, As1's p orbital along the axis of Vzz holds 1.22 electrons, and the two across it 1.33 each on average; As2's p orbital along the axis of Vzz holds 1.17 electrons, and the two across it 1.49 each on average. These counts move charge from anions to cations, so they compare only between sites with like neighbours, and to about 0.03 electron. In our tests such counts followed large changes of a gradient, but not always those of about 10%.", "Where the asymmetry is near 1, Vzz's sign and axis say little.", "The remaining notes are on the crystal's structure and ground state.", "In r²SCAN+rVV10, a gap as narrow as this crystal's is often half the real one, or less."]}, "run_times": {"this_property": ["r²SCAN+rVV10 single point with electric field gradients (9 atoms, 160 k-points): 28 s on 4 vCPUs (AMD EPYC).", "r²SCAN+rVV10 single point (9 atoms, 160 k-points): 35 s on 4 vCPUs (AMD EPYC).", "Together these used 4.2 vCPU-minutes."]}}